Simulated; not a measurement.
{"formula": "NaTbP4O12", "space_group": "P2_1/c", "property": "electric field gradients and quadrupole couplings", "method": {"name": "r²SCAN", "program": "our DFT code", "known_error": "In our tests on 74 crystals, 83 quadrupole couplings of various elements lay typically 10% from the measured ones, and within 25% four times in five, though small ones can be far off."}, "notes": ["The gradients are for atoms at rest. Vzz is the tensor's principal value of largest size. A coupling is the size of eQVzz/h, for the isotope's tabulated quadrupole moment Q (Stone, IAEA, INDC(NDS)-0833, 2021). A site's number counts its element's sites in the structure's order.", "Any hyperfine field from the 4f moments of Tb is left out.", "The remaining notes are on the crystal's structure and ground state.", "Tb is calculated as trivalent, with its 4f electrons held in the core, so their moment and levels are left out. Its PAW file is pslibrary's, regenerated with an added f projector that was set by agreement with VASP.", "Tb's filled 4f level can really lie above the anions' bands, and narrow the gap greatly.", "The gap in r²SCAN is usually too narrow, unless a real 4f level lies inside it."], "structure": {"cell": {"a": 7.167, "b": 13.027, "c": 12.026, "beta": 125.93}, "sites": [["Na", "4e", 0.0624, 0.2226, 0.0627], ["Tb", "4e", 0.4632, 0.2187, 0.9767], ["P", "4e", 0.0058, 0.6028, 0.2565], ["P", "4e", 0.1126, 0.6151, 0.7362], ["P", "4e", 0.3441, 0.6288, 0.1963], ["P", "4e", 0.4316, 0.0911, 0.7005], ["O", "4e", 0.074, 0.5126, 0.7909], ["O", "4e", 0.0943, 0.6269, 0.1649], ["O", "4e", 0.0989, 0.3517, 0.3979], ["O", "4e", 0.1931, 0.6101, 0.4068], ["O", "4e", 0.2041, 0.1669, 0.2961], ["O", "4e", 0.22, 0.8109, 0.3519], ["O", "4e", 0.2936, 0.5807, 0.7065], ["O", "4e", 0.3297, 0.712, 0.1065], ["O", "4e", 0.346, 0.163, 0.5835], ["O", "4e", 0.3519, 0.5216, 0.1347], ["O", "4e", 0.3633, 0.1111, 0.794], ["O", "4e", 0.4757, 0.1328, 0.153]], "relaxed_in": "r²SCAN", "starting_structure": "a measured one from the Crystallography Open Database"}, "values": {"sites": {"Na": {"Vzz_1e21_V_per_m2": 0.74, "asymmetry": 0.78, "Vzz_axis": "at 57° to its shortest bond (to O)", "isotope": "23Na", "quadrupole_coupling_size_MHz": 1.85, "highest_NQR_line_MHz": 1.02}, "Tb": {"Vzz_1e21_V_per_m2": null}, "P1": {"Vzz_1e21_V_per_m2": -6.74, "asymmetry": 0.55}, "P2": {"Vzz_1e21_V_per_m2": -6.92, "asymmetry": 0.73}, "P3": {"Vzz_1e21_V_per_m2": -7.32, "asymmetry": 0.62}, "P4": {"Vzz_1e21_V_per_m2": -6.93, "asymmetry": 0.61}, "O1": {"Vzz_1e21_V_per_m2": 14.1, "asymmetry": 0.34, "isotope": "17O", "quadrupole_coupling_size_MHz": 8.7, "highest_NQR_line_MHz": 2.55}, "O2": {"Vzz_1e21_V_per_m2": 13.5, "asymmetry": 0.35, "isotope": "17O", "quadrupole_coupling_size_MHz": 8.37, "highest_NQR_line_MHz": 2.45}, "O3": {"Vzz_1e21_V_per_m2": 8.6, "asymmetry": 0.18, "isotope": "17O", "quadrupole_coupling_size_MHz": 5.32, "highest_NQR_line_MHz": 1.59}, "O4": {"Vzz_1e21_V_per_m2": 8.59, "asymmetry": 0.28, "isotope": "17O", "quadrupole_coupling_size_MHz": 5.31, "highest_NQR_line_MHz": 1.57}, "O5": {"Vzz_1e21_V_per_m2": 8.82, "asymmetry": 0.18, "isotope": "17O", "quadrupole_coupling_size_MHz": 5.46, "highest_NQR_line_MHz": 1.63}, "O6": {"Vzz_1e21_V_per_m2": 8.49, "asymmetry": 0.15, "isotope": "17O", "quadrupole_coupling_size_MHz": 5.25, "highest_NQR_line_MHz": 1.57}, "O7": {"Vzz_1e21_V_per_m2": 13.2, "asymmetry": 0.4, "isotope": "17O", "quadrupole_coupling_size_MHz": 8.2, "highest_NQR_line_MHz": 2.39}, "O8": {"Vzz_1e21_V_per_m2": 8.79, "asymmetry": 0.17, "isotope": "17O", "quadrupole_coupling_size_MHz": 5.44, "highest_NQR_line_MHz": 1.62}, "O9": {"Vzz_1e21_V_per_m2": 8.96, "asymmetry": 0.17, "isotope": "17O", "quadrupole_coupling_size_MHz": 5.54, "highest_NQR_line_MHz": 1.65}, "O10": {"Vzz_1e21_V_per_m2": 13.6, "asymmetry": 0.34, "isotope": "17O", "quadrupole_coupling_size_MHz": 8.39, "highest_NQR_line_MHz": 2.46}, "O11": {"Vzz_1e21_V_per_m2": 8.64, "asymmetry": 0.04, "isotope": "17O", "quadrupole_coupling_size_MHz": 5.35, "highest_NQR_line_MHz": 1.6}, "O12": {"Vzz_1e21_V_per_m2": 8.04, "asymmetry": 0.25, "isotope": "17O", "quadrupole_coupling_size_MHz": 4.98, "highest_NQR_line_MHz": 1.48}}}, "ground_state": {"method": "r²SCAN", "program": "our DFT code", "energy_above_hull_meV_per_atom": 0, "magnetic_order_without_4f_moments": "none"}, "notes_on_the_results": {"notes": ["In 10²¹ V/m², Vzz comes out as +11.3 (asymmetry 0.58) at Tb. That isn't given as a value, since the 4f electrons are frozen as a round shell, which leaves out their own gradient."]}, "run_times": {"this_property": ["Our DFT code, r²SCAN single point with electric field gradients (72 atoms, 54 k-points): 38 s on 16 vCPUs (AMD EPYC)."]}}